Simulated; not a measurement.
{"formula": "NiCoSe4", "space_group": "P2/m", "property": "one free layer's structure and bands, and the energy to peel it off the crystal", "method": {"name": "r²SCAN+rVV10", "program": "dft", "known_error": "In our tests its exfoliation energies lay within the wide scatter of measurements for three crystals and 35% under the one measurement for a fourth, and of gapless layers only graphene has been compared, whose work function it put 0.3 eV too low."}, "notes": ["Energies are for each Å² that the layer has in the crystal.", "The layer's values leave out spin–orbit coupling.", "The shortest contact between the crystal's layers is Se–Se.", "The layer was relaxed with about 14 Å of vacuum between its images, keeping its symmetry, and wasn't tested for distortions or unstable vibrations. Its cell is converged to about 0.3% by its stress, with any steps made between relaxations in fixed cells.", "The space group and the ground state are the bulk crystal's, as are the sizes of the errors in the later notes, though their warnings about the method hold for the layer too."], "values": {"exfoliation_energy_meV_per_Å2": 35.6, "exfoliation_energy_meV_per_atom": 128, "exfoliation_energy_without_relaxing_the_layer_meV_per_Å2": 46.2, "layer_band_gap_eV": 0.0, "layer_states_at_fermi_level_per_eV_per_atom": 0.38, "layer_work_function_eV": 5.62, "layer_magnetic_order": "none", "layer_thickness_between_outermost_nuclei_Å": 2.69, "layer_strain_when_freed_percent": {"least": -4.3, "greatest": -4.2}, "layer_spacing_in_the_crystal_Å": 4.99, "shortest_contact_between_layers_Å": 3.1}, "structure": {"free_layer": {"layer_group_in_its_standard_setting": "p2/m11", "cell": {"a": 3.374, "b": 5.841, "gamma": 90.0}, "columns": ["element", "x", "y", "height_Å"], "atoms": [["Ni", 0.0, 0.0, 0.0], ["Co", 0.5, 0.5, 0.0], ["Se", 0.0, 0.3362, -1.343], ["Se", 0.5, 0.8308, -1.327], ["Se", 0.5, 0.1692, 1.327], ["Se", 0.0, 0.6638, 1.343]], "relaxed_in": "r²SCAN+rVV10"}, "bulk_crystal": {"cell": {"a": 4.989, "b": 3.527, "c": 6.094, "beta": 91.57}, "sites": [["Ni", "1a", 0, 0, 0], ["Co", "1f", 0, 0.5, 0.5], ["Se", "2m", 0.2474, 0, 0.3461], ["Se", "2n", 0.2384, 0.5, 0.837]], "relaxed_in": "r²SCAN+rVV10", "starting_structure": "a calculated one from the Alexandria database"}}, "ground_state": {"method": "r²SCAN+rVV10", "program": "dft", "energy_above_hull_meV_per_atom": 10, "magnetic_order": "none"}, "run_times": {"this_property": ["r²SCAN+rVV10 single point, 11 runs (6 atoms): from 10 s (144 k-points, spin-polarised, cell with vacuum) to 31 s (1,872 k-points) on 16 vCPUs (AMD EPYC), summing to 3.8 min.", "r²SCAN+rVV10 single point, 2 runs (6 atoms, cell with vacuum): 20 s (144 k-points) and 26 s (170 k-points) on 4 vCPUs (AMD EPYC).", "r²SCAN+rVV10 relaxation in a fixed cell, 9 runs (6 atoms, 144 k-points, cell with vacuum): from 12 s (4 steps) to 26 s (spin-polarised, 4 steps) on 16 vCPUs (AMD EPYC), summing to 2.9 min.", "r²SCAN+rVV10 single point with band energies (6 atoms, 170 k-points, bands at 211 k-points, cell with vacuum): 16 s on 16 vCPUs (AMD EPYC).", "Together these used 1.9 vCPU-hours."]}}